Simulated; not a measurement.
{"formula": "BaCu3O4", "space_group": "Cmmm", "property": "altermagnetism and spin splitting", "method": {"name": "r²SCAN", "program": "dft", "known_error": "Its classing of a given order agreed with a second analysis for all 137 antiferromagnets in our tests, so it is as sure as the calculated order and structure."}, "notes": ["These values belong to the calculated collinear order, which may well not be the real one, and another order would have others.", "In the calculated order, spins are parallel out to 2.75 Å, and opposed in all of the Cu1–Cu2 pairs at 2.77 Å and in all at 3.87 Å. An element's sites are numbered as they come in the structure. The real crystal's pattern can be another.", "The remaining notes are on the crystal's structure and ground state.", "r²SCAN can choose the wrong magnetic order, or give one to a crystal that really has none."], "caution": "The crystal's structure or ground state is in some doubt; see the notes after the results.", "values": {"is_altermagnet": false, "largest_spin_moment_within_a_sphere_μB": 0.57}, "structure": {"cell": {"a": 5.508, "b": 10.973, "c": 3.955}, "sites": [["Ba", "2a", 0, 0, 0], ["Cu", "2c", 0.5, 0, 0.5], ["Cu", "4j", 0, 0.2472, 0.5], ["O", "8q", 0.2425, 0.3721, 0.5]], "relaxed_in": "r²SCAN", "starting_structure": "a calculated one from the Materials Project"}, "ground_state": {"method": "r²SCAN", "program": "dft", "energy_above_hull_meV_per_atom": 11, "magnetic_order": "antiferromagnetic"}, "notes_on_the_results": {"notes": ["It isn't an altermagnet, since a translation takes one spin's atoms to the other's, which makes the two spins' bands the same at every k-point. None of the orders that were searched is one.", "The remaining notes are on the crystal's structure and ground state.", "Learned potentials relaxed some other structures of this formula and put them higher, and DFT didn't calculate them, so one may still be lower.", "Without a U, the gap in r²SCAN of a compound with moments on an open d shell can be several times too narrow."]}}